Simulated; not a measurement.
{"formula": "URhIn", "space_group": "P-62m", "property": "surface energy and work function", "of": {"face": "(1 1 -2 1)", "terminations": ["RhIn, with U at 0.46 Å beneath it as cut", "2 Rh, with 2 U at 0.24 Å beneath it as cut"]}, "method": {"name": "r²SCAN on a slab", "program": "dft", "known_error": "In our r²SCAN tests on four faces of Fe and Ni, work functions were 0.25 to 1.0 eV too low, and Fe's mean surface energy matched measurement; other magnets' are untested."}, "notes": ["The slab was started in the crystal's magnetic order, and no other was tried at the face.", "Its f electrons can settle in other orbitals than the crystal's, which isn't checked directly. In our tests that moved a metal's surface energy by about 0.1 J/m², and made an oxide's far too high.", "The surface stress is rough: in our test on one face of a metal, it went from 0.8 to 1.9 N/m with the mesh and the thickness.", "The moments are sizes, for each element's outermost atoms, however deep those lie. Each is within a sphere whose radius is about 0.4 of its atom's shortest bond, so a change in that bond at the face changes the value by that alone.", "The cut breaks 12.8 U–In (3.19 to 3.37 Å), 9.9 U–Rh (2.96 to 3.13 Å), 7.1 Rh–In (2.72 to 2.85 Å) and 2.8 In–In (3.25 Å) bonds per nm², for the two new faces together.", "The slab's two sides differ, so its energy and stress are their means, and any pair of numbers is in the order of the terminations.", "The slab is bare and stoichiometric. A learned potential (PET-OMat) chose its cut and starting positions, from which r²SCAN relaxed it, with its middle held. A reconstruction may have been missed, and no other thickness was tried.", "The values leave out spin–orbit coupling.", "The remaining notes are on the crystal's structure and ground state.", "A partly filled 5f shell has several states in r²SCAN, and a calculation can end in one that is up to 0.1 eV per atom above the lowest, with another gap and another ranking of the magnetic orders. In our tests, r²SCAN's volumes for metals with moments on uranium ran from 4% too small to 7% too large.", "DFT can miss strong correlation in the 5f bands of uranium, so the real states at the Fermi level may be quite different.", "r²SCAN can give a metal moments that are too large, or that the real one lacks, and can choose the wrong order."], "caution": "Some of these results are doubtful; see the notes after them.", "values": {"mean_surface_energy_J_per_m2": 1.14, "work_function_eV": [3.91, 3.41], "mean_tensile_surface_stress_averaged_over_directions_N_per_m": 1.0, "outer_atoms_move_out_from_slab_middle_A": [{"Rh": -0.14, "In": 0.15}, {"Rh": -0.48}], "moment_within_spheres_of_topmost_atoms_μB": [{"U": 2.53}, {"U": 2.47}], "their_moment_within_spheres_in_the_crystal_μB": [{"U": 2.16}, {"U": 2.27}]}, "structure": {"cell": {"a": 7.492, "c": 3.949}, "sites": [["U", "3f", 0.4144, 0, 0], ["Rh", "1a", 0, 0, 0], ["Rh", "2d", "1/3", "2/3", 0.5], ["In", "3g", 0.749, 0, 0.5]], "relaxed_in": "r²SCAN", "starting_structure": "a calculated one from the Materials Project", "slab": {"atoms": 36, "thickness_A": 10.9, "surface_cell": {"a": 8.46, "b": 8.46, "gamma": 80.3}}}, "ground_state": {"method": "r²SCAN", "program": "dft", "energy_above_hull_meV_per_atom": 20, "magnetic_order": "antiferromagnetic"}, "notes_on_the_results": {"notes": ["Those differ slightly, which adds to the error of any difference between the runs, and can by itself fail a check.", "Another cut of this face gives 1.22 J/m², as the mean of its two sides.", "The remaining notes are on the crystal's structure and ground state.", "The ground state's moments on uranium are the spins alone, without the orbital moments that spin–orbit coupling brings. The real moments on uranium, and their order, may be quite different, and in many such metals they vanish.", "In its magnetic order, a distortion strains the crystal by up to 0.3% and shifts atoms by up to 0.04 Å, which is averaged out in the structure that is given."]}, "run_times": {"this_property": ["The learned potential PET-OMat, first guess at the structure, which DFT may not use (18 atoms): 7 s on 4 vCPUs (AMD EPYC).", "The learned potential PET-OMat, screening and relaxations of candidate slabs, 3 runs (at most 96 atoms): from 53 s (1 face) to 3.9 min (9 faces) on 16 vCPUs (AMD EPYC), summing to 6.5 min.", "r²SCAN relaxation in a fixed cell, with its SCF unconverged (36 atoms, 25 k-points, spin-polarised, cell with vacuum): 28 min on 16 vCPUs (AMD EPYC).", "r²SCAN relaxation in a fixed cell (36 atoms, 25 k-points, spin-polarised, cell with vacuum, 5 steps): 2.0 h on 32 vCPUs (AMD EPYC).", "r²SCAN single point, with its SCF unconverged (36 atoms, 49 k-points, spin-polarised, cell with vacuum): 45 min on 16 vCPUs (AMD EPYC).", "r²SCAN single point (36 atoms, 49 k-points, spin-polarised, cell with vacuum): 75 min on 32 vCPUs (Intel Xeon).", "r²SCAN single point, 6 runs (spin-polarised): from 3.5 min (18 atoms, 490 k-points) to 33 min (18 atoms, 680 k-points) on 16 vCPUs (AMD EPYC), summing to 69 min.", "r²SCAN single point, 2 runs (spin-polarised): 12 min (36 atoms, 336 k-points) and 36 min (72 atoms, 28 k-points, cell with vacuum) on 32 vCPUs.", "r²SCAN relaxation in a fixed cell (72 atoms, 15 k-points, spin-polarised, cell with vacuum, 20 steps): 72 min on 32 vCPUs (AMD EPYC).", "r²SCAN relaxation in a fixed cell, 3 runs (spin-polarised, cell with vacuum): from 6.1 min (36 atoms, 25 k-points, 5 steps) to 63 min (36 atoms, 25 k-points, 42 steps) on 16 vCPUs (AMD EPYC), summing to 79 min.", "Together these used 229 vCPU-hours.", "These runs were for 5 cuts of its faces together."]}}